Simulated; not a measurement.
{"formula": "BiGaTe", "space_group": "Cm", "property": "point defect", "of": {"defect": "Sb on Te's site", "site": ["Te", "2a", 0.2502, 0, 0.6809]}, "method": {"name": "HSE06 supercell at one k-point, with the atoms held where r²SCAN+rVV10 left them after a search in PBEsol, and corrected for its size", "program": "VASP 6.6.1, with our DFT code for the band gap and the permittivities, and pydefect 0.10.1 for the correction"}, "notes": ["Only the nearest neighbours are listed, so longer bonds may be left out.", "The remaining notes are on the crystal's structure and ground state.", "The ground state's two gaps alone don't show whether spin–orbit coupling has inverted the bands.", "Without spin–orbit coupling, the gap in r²SCAN+rVV10 of a compound of Pb, Bi or Po can be far wider than the real one, as it is in PbTe and Bi₂Te₃.", "With spin–orbit coupling a gap in r²SCAN+rVV10 is usually too narrow, unless the bands are inverted, so it needn't be nearer the real one than the gap without."], "caution": "Some of these results are doubtful; see the notes after them.", "values": {"host_band_gap_eV": 1.5, "stable_charges": [0, -1], "transition_levels": [{"charges": "0/-1", "above_valence_band_eV": null, "below_conduction_band_eV": null}]}, "structure": {"cell": {"a": 16.307, "b": 4.151, "c": 6.856, "beta": 115.49}, "sites": [["Bi", "2a", 0, 0, 0], ["Bi", "2a", 0.4931, 0, 0.678], ["Ga", "2a", 0.1836, 0, 0.2512], ["Ga", "2a", 0.674, 0, 0.7872], ["Te", "2a", 0.2502, 0, 0.6809], ["Te", "2a", 0.7798, 0, 0.2101]], "relaxed_in": "r²SCAN+rVV10", "starting_structure": "a calculated one from the Alexandria database"}, "ground_state": {"method": "r²SCAN+rVV10", "program": "our DFT code", "energy_above_hull_meV_per_atom": 52, "magnetic_order": "none"}, "notes_on_the_results": {"notes": ["Charges from +1 to −1 were calculated, in a supercell of 48 atoms whose images lie 10.8 Å apart. There, at one mean-value k-point, away from Γ, VASP relaxed ten defect structures with PBEsol, and then, with r²SCAN+rVV10, the best at each charge that the defect held. A relaxation stops, often at its first step in the second functional, once it is predicted to gain under 4 meV more in the first or 8 meV in the second, and that gain is counted. One that runs out of steps may have up to 50 meV left. The size correction (after Kumagai and Oba) uses a static permittivity of 9.5 to 13.8 by axis. Of two sites it is on the one that is lowest at a charge of −1, by 0.01 eV in PBEsol. Its other charges were started only there, and on another site its levels may differ.", "VASP then ran HSE06 on three of the defect's structures and on the perfect cell, with the atoms held. Those are the states that were stable in r²SCAN or might become so, and the hybrid hasn't tested any other charge. The valence-band top is the perfect cell's highest level, moved by r²SCAN's step from its k-point to the true top, and the gap of 1.5 eV is HSE06's by our DFT code. These values leave out spin–orbit coupling, which narrows the ground state's gap by 0.59 eV.", "A carrier is widely spread in the hybrid. In so small a cell its exchange with itself and the size correction then make its level too deep, so that isn't settled. In our tests such acceptors came out 0.15 to 0.35 eV deeper than measured.", "A charge of +1 isn't counted, since its last carriers are probably the band's own, which only so small a cell holds near the defect.", "As the Fermi level rises through the gap, the defect's charge seems to go from +1 to 0, then −1. (+1/0) isn't settled, and came out 0.01 eV above the valence-band top and 1.48 eV below the conduction-band bottom. (0/−1) isn't settled, and came out 0.31 eV above the valence-band top and 1.18 eV below the conduction-band bottom.", "Counting from the valence-band top, the study from r²SCAN+rVV10's energies, in the same gap, has (0/−1) at 0.19 eV.", "At a charge of −1, it has 3 Ga at 2.63 Å, where Te had 3 Ga at 2.67 Å. At a charge of 0, with one unpaired electron, it has 3 Ga at 2.61 to 2.63 Å, where Te had 3 Ga at 2.67 Å. At a charge of +1, it has 3 Ga at 2.60 to 2.63 Å, where Te had 3 Ga at 2.67 Å.", "At a charge of +1 and 0 a carrier has a wide orbital, which in so small a cell gains up to 0.08 eV too much by exchange with itself, so it may be bound that much less."], "on_the_method": {"known_error": "Only two deep acceptors' levels were checked, which were 0.06 and 0.13 eV deeper than measured."}}, "run_times": {"this_property": ["Our DFT code, r²SCAN single point, 2 runs (6 atoms): 8 s (48 k-points) and 18 s (200 k-points) on 4 vCPUs (AMD EPYC).", "Our DFT code, r²SCAN single point with band energies, 5 runs (6 atoms): from 10 s (48 k-points, bands at 11 k-points) to 24 s (135 k-points, bands at 4 k-points) on 4 vCPUs, summing to 90 s.", "Our DFT code, HSE06 single point with band energies (6 atoms, 80 k-points, bands at 5 k-points): 3.4 min on 16 vCPUs (Intel Xeon).", "Our DFT code, r²SCAN DFPT Γ-point phonons, permittivity and Born charges with their ground state (6 atoms, 135 k-points, 525-point k-mesh for the density and further k-points of its own for the field's response): 2.6 min on 16 vCPUs (Intel Xeon).", "pydefect, finite-size charge corrections, 11 runs: 2 to 3 s each on 4 vCPUs (Intel Xeon), summing to 23 s.", "Its runs, timed or not, include those on the perfect crystal, and the semilocal search for the defect's structures."]}}